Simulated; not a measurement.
{"formula": "C12H28O4P2Se4", "space_group": "P-1", "property": "refractive index and optical absorption", "method": {"name": "r²SCAN+rVV10 by independent particles, moved to HSE06's gap, without excitons, local fields, phonons or spin–orbit coupling", "program": "dft", "known_error": "In our tests on three crystals of molecules or rare-gas atoms the refractive index was 6 to 9% too high, partly because their relaxed cells are denser than the measured ones."}, "notes": ["Local fields, which are strong in a molecule or a molecular ion, would lower the index most along its bonds, and can halve the birefringence, though they hardly changed a carbonate's.", "The onsets rest on HSE06's gap, which is too narrow in such crystals, and leave out excitons, which lower a real edge and so take back much of that error, or reverse it. In our two tests, that gap lay 0.3 and 0.4 eV above the measured edge of absorption.", "The remaining notes are on the crystal's structure and ground state.", "In a crystal of molecules, the gap in r²SCAN+rVV10 was typically 35 to 45% narrower than by G₀W₀ in our tests."], "values": {"refractive_index_at_long_wavelengths": 1.79, "electronic_permittivity": 3.2, "refractive_index_at_589_nm": 1.85, "refractive_index_at_589_nm_by_polarisation": {"at 49° from b": 1.67, "nearly perpendicular to the bc plane": 1.72, "at 41° from c": 2.14}, "birefringence_at_long_wavelengths": 0.349, "birefringence_at_589_nm": 0.466, "abbe_number": 13, "onset_of_direct_absorption_at_1_per_μm_eV": 3.56, "onset_above_band_gap_eV": 0.23, "onset_of_direct_absorption_at_10_per_μm_eV": 3.58, "direct_absorption_at_589_nm_per_μm": 0, "efficiency_of_an_ideal_solar_cell_0.5_μm_thick_by_direct_absorption_percent": 1.1}, "structure": {"cell": {"a": 8.213, "b": 8.388, "c": 8.487, "alpha": 98.19, "beta": 112.22, "gamma": 93.13}, "sites": [["C", "2i", 0.1198, 0.0203, 0.3782], ["C", "2i", 0.1239, 0.4297, 0.8197], ["C", "2i", 0.2175, 0.6213, 0.6558], ["C", "2i", 0.2447, 0.217, 0.2413], ["C", "2i", 0.2481, 0.0528, 0.2946], ["C", "2i", 0.2423, 0.5782, 0.8295], ["H", "2i", -0.015, 0.0319, 0.2912], ["H", "2i", -0.0154, 0.4454, 0.7531], ["H", "2i", 0.0812, 0.6453, 0.5888], ["H", "2i", 0.1136, 0.2271, 0.1464], ["H", "2i", 0.1251, 0.8991, 0.4113], ["H", "2i", 0.1552, 0.1088, 0.4969], ["H", "2i", 0.1452, 0.4059, 0.9486], ["H", "2i", 0.1542, 0.3245, 0.7483], ["H", "2i", 0.245, 0.5204, 0.5767], ["H", "2i", 0.2746, 0.3113, 0.3543], ["H", "2i", 0.3069, 0.7281, 0.6694], ["H", "2i", 0.3431, 0.2375, 0.1865], ["H", "2i", 0.3824, 0.0365, 0.3795], ["H", "2i", 0.3815, 0.5651, 0.9021], ["P", "2i", 0.3187, 0.8, 0.1142], ["O", "2i", 0.1948, 0.9308, 0.1352], ["O", "2i", 0.1952, 0.7172, 0.9241], ["Se", "2i", 0.4133, 0.6564, 0.3032], ["Se", "2i", 0.4349, 0.0783, 0.8872]], "relaxed_in": "r²SCAN+rVV10", "starting_structure": "a measured one from the Crystallography Open Database"}, "ground_state": {"method": "r²SCAN+rVV10", "program": "dft", "energy_above_hull_meV_per_atom": 81, "magnetic_order": "none"}, "notes_on_the_results": {"notes": ["Every transition is moved up by 0.76 eV, which makes the least direct gap 3.34 eV, as in HSE06. That is also its band gap, to within 0.02 eV.", "The transition across r²SCAN+rVV10's least direct gap, at Γ, is forbidden or nearly so: its Kane energy 2|p|²/m is under 0.01 eV. The first transition at that point whose mean Kane energy is 1 eV or more lies 0.31 eV higher.", "Some polarisation reaches 1 per μm at 3.38 eV, and each has done so by 5.36 eV. But they don't all reach it at once until 5.98 eV.", "Up to 10 eV, the mean ε₂, smoothed by 0.1 eV, has 5 peaks, of which the lowest in energy and the most prominent are 5.7 at 3.6 eV, 0.83 at 4.9 eV, 2.8 at 6.0 eV and 2.9 at 6.5 eV."]}, "run_times": {"this_property": ["HSE06 single point with band energies (50 atoms, 3×3×3 k-mesh, bands at 9 k-points): 80 s on 32 vCPUs (Intel Xeon).", "r²SCAN+rVV10 single point with independent-particle optics (50 atoms, 36 k-points, 18-point k-mesh for the optics, 213 bands, k·p interpolation between the k-points): 51 s on 16 vCPUs (Intel Xeon).", "r²SCAN+rVV10 single point with independent-particle optics (50 atoms, 36 k-points, 1 k-point for the optics, 72 empty bands): 25 s on 16 vCPUs (AMD EPYC).", "Together these used 63 vCPU-minutes."]}}